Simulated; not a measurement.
{"formula": "FeGe", "space_group": "P2_13", "property": "pair of antisites", "of": {"defect": "Fe and Ge on each other's sites", "charge": 0}, "method": {"name": "r²SCAN supercell, relaxed in a fixed cell", "program": "dft", "known_error": "It wasn't checked against measurement; in seven tests a larger cell changed it by up to 0.34 eV, and may change it by more where the two atoms aren't neighbours or leave their sites."}, "notes": ["Two nearby atoms of unlike elements, from among Fe and Ge, were exchanged in an antiferromagnetic supercell of 64 atoms that repeats every 9.6 Å, and all atoms were relaxed in the fixed cell.", "The remaining notes are on the crystal's structure and ground state.", "A real form can lie above another if it is made at high pressure or temperature. DFT can also misrank two forms, as r²SCAN puts rutile above anatase, and hcp Co above bcc.", "r²SCAN puts the magnetic metals Cr, Fe and Co too low in energy beside many of their compounds, so one that has been made can seem unstable, most of all where that element is among its competing phases.", "r²SCAN can give a metal moments that are too large, or that the real one lacks, and can choose the wrong order."], "caution": "The crystal's structure or ground state is in some doubt; see the notes after the results.", "structure": {"cell": {"a": 4.723}, "sites": [["Fe", "4a", 0.1146, 0.1146, 0.1146], ["Ge", "4a", 0.4074, 0.4074, 0.4074]], "relaxed_in": "r²SCAN", "starting_structure": "a measured one from the Crystallography Open Database"}, "values": {"energy_to_exchange_two_nearby_atoms_eV": 2.01}, "ground_state": {"method": "r²SCAN", "program": "dft", "energy_above_hull_meV_per_atom": 164, "magnetic_order": "antiferromagnetic"}, "notes_on_the_results": {"notes": ["The cheapest pair is Fe–Ge (2.44 Å), whose exchange takes 2.01 eV.", "The mean distance to the atoms that were nearest to each site goes from 2.54 to 2.67 Å with Ge on Fe's site (6 Ge and 1 Fe, which end at 2.47 to 2.79 Å) and from 2.54 to 2.58 Å with Fe on Ge's site (1 Ge and 6 Fe, which end at 2.47 to 2.73 Å).", "The exchanged atoms' moments: Fe +2.9 μB, against +2.3 on its own site. Each is counted in a sphere whose size follows the atom's shortest bond, so part of a change can come from that. It has a net moment of 0.98 μB.", "A learned potential (PET-OMat) gave DFT its first guesses, and found no other low minimum by pushing the atoms around this pair, leaving aside any in which it goes back. Also relaxed: Fe–Ge (2.40 Å), 0.05 eV higher; Fe–Ge (2.47 Å), 0.09 eV higher; Fe–Ge (2.49 Å), 0.15 eV higher; Fe–Ge (2.65 Å), 0.44 eV higher; Fe–Ge (2.69 Å), 0.59 eV higher; Fe–Ge (2.63 Å), 0.62 eV higher. Part of that comparison is only on the relaxation's coarser k-points.", "The remaining notes are on the crystal's structure and ground state.", "Another structure of this formula, one from the Materials Project in space group P6/mmm, lies 105 meV per atom below the crystal.", "In its magnetic order, a distortion strains the crystal by up to 1.7% and shifts atoms by up to 0.09 Å, which is averaged out in the structure that is given."]}, "run_times": {"this_property": ["The learned potential PET-OMat, relaxations of a supercell with an antisite pair (64 atoms, 7 defect positions): 35 s on 16 vCPUs (AMD EPYC).", "r²SCAN relaxation in a fixed cell, 10 runs (64 atoms, 3×3×3 k-mesh, spin-polarised): from 4.4 min (6 steps) to 7.2 min (8 steps) on 16 vCPUs (AMD EPYC), summing to 55 min.", "r²SCAN single point, 8 runs (spin-polarised): from 47 s (8 atoms, 1,536 k-points) to 3.4 min (64 atoms, 3×3×3 k-mesh) on 16 vCPUs (AMD EPYC), summing to 22 min.", "r²SCAN single point (8 atoms, 216 k-points, spin-polarised): 26 s on 4 vCPUs (AMD EPYC).", "r²SCAN single point, 4 runs (64 atoms, 192 k-points, spin-polarised): 14 to 20 min each on 32 vCPUs (Intel Xeon), summing to 69 min.", "Together these used 58 vCPU-hours.", "Its runs, timed or not, include those on the perfect crystal."]}}